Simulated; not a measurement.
{"material": "monolayer SnSe on Ta(100)", "family": "contacts to monolayer semiconductors", "design": {"channel": "SnSe", "contact": "Ta", "face": "(100)"}, "system": "monolayer SnSe on Ta(100)", "channel": "SnSe", "contact": "Ta", "contact_structure": "bcc", "contact_face": "(100)", "method": "One unstrained sheet on a slab of the contact, relaxed in r²SCAN+rVV10 by our DFT code, with 0.1 eV of Gaussian smearing, from a structure that the learned potential PET-MAD had chosen and relaxed. The Fermi level and the electrostatic potential are from r²SCAN+rVV10 single points in our DFT code. The work of separation is from r²SCAN+rVV10 single points on the whole and its two parts, in our DFT code. The free sheet's HSE06 band edges, from our DFT code, with corrections for spin–orbit coupling and the k-mesh from r²SCAN+rVV10 in VASP 6.6.1 (our patched build), are placed by the electrostatic potential at the sheet's innermost atoms. The values are the cells' weighted mean.", "check_against_measurements": {"summary": "Against published spectra of 18 monolayers on clean conductors (such as those of Bruix et al.), hole barriers were 0.20 eV off (root mean square, and 0.64 at worst), and the change from one channel to another 0.13 eV off, while three monolayer transistors' electron barriers (Xing et al. and Liu et al.) were 0.16 to 0.63 eV under the calculated ones. The change from one contact to another is much less sure: in those spectra it was 0.23 eV off, no better than predicting no change (0.20), and in devices, mostly of thicker flakes that were calculated as one sheet, it was 0.34 eV off against 0.42, a gain that rests on one laboratory's series, with only 5 of 14 large calculated changes measured at half their size or more. One more measured contact gave no result, as its relaxation didn't settle. A later comparison, with one spectrum each of MoSSe, WSSe, PtTe₂, phosphorene, arsenene and PbI₂ (such as that of Sakano et al.), was worse: their hole barriers were 0.38 eV off (0.73 for phosphorene), and a change of channel 0.41 eV, against 0.73 for predicting none. Beyond those, only the dichalcogenides of Mo and W, PtSe₂, InSe and GaSe were compared. The other properties, the metallic compounds and most of the other contacts weren't.", "properties": {"electron barrier": {"bar": "missed, with an error of 0.23 eV in a change of contact in spectra, against 0.20 for predicting no change, though it met the bar in devices and, over all the spectra, for a change of channel", "least_change_taken_as_resolved": "0.45 eV"}, "hole barrier": {"bar": "missed, with an error of 0.23 eV in a change of contact in spectra, against 0.20 for predicting no change, though it met the bar in devices and, over all the spectra, for a change of channel", "least_change_taken_as_resolved": "0.45 eV"}}, "failed": {"a barrier's change between two contacts, against spectra": "an error in a change of 0.23 eV, against a bar of 0.40 and 0.20 for predicting no change, though it beat that against devices"}}, "limits": "This is an ideal, clean and static contact to an undoped sheet, unlike a metal that is evaporated straight onto one. The free sheet's edges are moved rigidly, which leaves out the contact's screening of the gap and the mixing of their states. Barriers read from transistors can be far lower. Only pure Fe, Co and Ni have spin, and no charge density wave is looked for, though a contact's free top layer can relax into one. The sheet can shift one thin slab's work function by up to about 0.3 eV.", "caution": "Some of these results are doubtful; see the notes after them.", "definitions": "The electron barrier is the sheet's conduction edge less the Fermi level, and the hole barrier the Fermi level less its valence edge. The spacing is between the two facing planes of atoms. Each element of the sheet's lower face counts as a plane of its own, and the spacing is to the mean height of whichever lies lower. The work of separation parts the two without letting either relax.", "free_sheet": {"structure": "puckered", "lattice_A": [4.163, 4.5], "ionisation_energy_eV": 4.752, "electron_affinity_eV": 3.206}, "values": {"electron_barrier_eV": 0.341, "hole_barrier_eV": 1.204, "work_function_of_slab_underside_eV": 3.918, "vacuum_level_change_on_adding_sheet_eV": 0.54, "rigid_work_of_separation_J_per_m2": 4.191, "spacing_between_outer_planes_A": 1.507}, "cells": [{"contact_thickness": "5 planes", "contact_strains": [0.042, -0.0345], "area_A2": 131.15, "weight": 0.5, "values": {"electron_barrier_eV": 0.374, "hole_barrier_eV": 1.171, "work_function_of_slab_underside_eV": 3.906, "vacuum_level_change_on_adding_sheet_eV": 0.397, "rigid_work_of_separation_J_per_m2": 3.67, "spacing_between_outer_planes_A": 1.742}, "largest_force_eV_per_A": 0.019, "structure_from_learned_potential": {"cell_A": [[0.0, 4.5, 0.0], [-29.142, 0.0, 0.0], [0.0, 0.0, 25.927]], "symbols": ["Sn", "Sn", "Se", "Se", "Sn", "Sn", "Se", "Se", "Sn", "Sn", "Se", "Se", "Sn", "Sn", "Se", "Se", "Sn", "Sn", "Se", "Se", "Sn", "Sn", "Se", "Se", "Sn", "Sn", "Se", "Se", "Ta", "Ta", "Ta", "Ta", "Ta", "Ta", "Ta", "Ta", "Ta", "Ta", "Ta", "Ta", "Ta", "Ta", "Ta", "Ta", "Ta", "Ta", "Ta", "Ta", "Ta", "Ta", "Ta", "Ta", "Ta", "Ta", "Ta", "Ta", "Ta", "Ta", "Ta", "Ta", "Ta", "Ta", "Ta", "Ta", "Ta", "Ta", "Ta", "Ta", "Ta", "Ta", "Ta", "Ta", "Ta", "Ta", "Ta", "Ta", "Ta", "Ta", "Ta", "Ta", "Ta", "Ta", "Ta", "Ta", "Ta", "Ta", "Ta", "Ta"], "positions_A": [[-33.386, 2.665, 15.569], [-30.64, 5.26, 17.478], [-32.942, 3.382, 18.163], [-31.52, 4.608, 14.546], [-29.132, 2.322, 15.078], [-25.808, 6.05, 17.5], [-28.842, 3.288, 17.607], [-26.677, 4.493, 14.586], [-24.247, 2.242, 15.081], [-22.113, 5.298, 17.46], [-24.281, 3.922, 18.311], [-21.846, 4.486, 14.595], [-19.402, 2.267, 15.106], [-18.42, 5.837, 17.789], [-20.059, 3.771, 18.395], [-17.034, 4.637, 14.49], [-15.375, 2.714, 15.695], [-13.934, 5.346, 18.563], [-15.907, 3.65, 18.154], [-13.39, 5.391, 15.624], [-11.494, 3.387, 15.765], [-9.776, 5.208, 18.927], [-11.82, 3.409, 18.447], [-9.793, 5.654, 16.205], [-8.115, 3.322, 15.719], [-5.672, 5.247, 18.532], [-7.801, 3.34, 18.388], [-6.171, 5.354, 15.634], [-2.408, 2.322, 13.357], [0.023, 0.069, 13.352], [-7.17, 2.119, 13.362], [-4.873, 0.028, 13.433], [-12.264, 2.122, 13.372], [-9.732, 0.039, 13.487], [-16.98, 2.325, 13.308], [-14.553, -0.017, 13.412], [-21.846, 2.24, 13.376], [-19.436, -0.012, 13.368], [-26.73, 2.249, 13.377], [-24.271, -0.031, 13.366], [0.003, 2.282, 11.798], [-26.709, -0.002, 11.727], [-4.851, 2.263, 11.834], [-2.439, 0.032, 11.726], [-9.716, 2.246, 11.905], [-7.32, -0.05, 11.831], [-14.561, 2.24, 11.81], [-12.11, -0.053, 11.828], [-19.432, 2.254, 11.808], [-16.991, 0.033, 11.702], [-24.293, 2.236, 11.821], [-21.857, -0.007, 11.727], [-26.714, 2.25, 10.114], [-24.285, 0.0, 10.114], [-2.428, 2.25, 10.114], [0.0, 0.0, 10.114], [-7.286, 2.25, 10.114], [-4.857, 0.0, 10.114], [-12.142, 2.25, 10.114], [-9.714, 0.0, 10.114], [-17.0, 2.25, 10.114], [-14.571, 0.0, 10.114], [-21.856, 2.25, 10.114], [-19.428, 0.0, 10.114], [-24.285, 2.25, 8.438], [-21.856, 0.0, 8.438], [0.0, 2.25, 8.438], [-26.714, 0.0, 8.438], [-4.857, 2.25, 8.438], [-2.428, 0.0, 8.438], [-9.714, 2.25, 8.438], [-7.286, 0.0, 8.438], [-14.571, 2.25, 8.438], [-12.142, 0.0, 8.438], [-19.428, 2.25, 8.438], [-17.0, 0.0, 8.438], [-21.856, 2.25, 7.0], [-19.428, 0.0, 7.0], [-26.714, 2.25, 7.0], [-24.285, 0.0, 7.0], [-2.428, 2.25, 7.0], [0.0, 0.0, 7.0], [-7.286, 2.25, 7.0], [-4.857, 0.0, 7.0], [-12.142, 2.25, 7.0], [-9.714, 0.0, 7.0], [-17.0, 2.25, 7.0], [-14.571, 0.0, 7.0]]}, "structure_after_dft": {"cell_A": [[0.0, 4.5, 0.0], [-29.142, 0.0, 0.0], [0.0, 0.0, 25.927]], "symbols": ["Sn", "Sn", "Se", "Se", "Sn", "Sn", "Se", "Se", "Sn", "Sn", "Se", "Se", "Sn", "Sn", "Se", "Se", "Sn", "Sn", "Se", "Se", "Sn", "Sn", "Se", "Se", "Sn", "Sn", "Se", "Se", "Ta", "Ta", "Ta", "Ta", "Ta", "Ta", "Ta", "Ta", "Ta", "Ta", "Ta", "Ta", "Ta", "Ta", "Ta", "Ta", "Ta", "Ta", "Ta", "Ta", "Ta", "Ta", "Ta", "Ta", "Ta", "Ta", "Ta", "Ta", "Ta", "Ta", "Ta", "Ta", "Ta", "Ta", "Ta", "Ta", "Ta", "Ta", "Ta", "Ta", "Ta", "Ta", "Ta", "Ta", "Ta", "Ta", "Ta", "Ta", "Ta", "Ta", "Ta", "Ta", "Ta", "Ta", "Ta", "Ta", "Ta", "Ta", "Ta", "Ta"], "positions_A": [[-33.596, 2.594, 15.192], [-29.752, 6.391, 17.898], [-32.842, 3.025, 17.725], [-31.48, 4.57, 14.592], [-29.139, 2.237, 15.043], [-25.814, 7.051, 17.722], [-28.186, 4.057, 18.313], [-26.712, 4.49, 14.583], [-24.282, 2.257, 15.109], [-22.34, 5.634, 17.435], [-24.371, 4.621, 18.766], [-21.85, 4.468, 14.587], [-19.431, 2.236, 15.045], [-18.694, 6.258, 17.844], [-20.287, 4.011, 18.332], [-17.084, 4.56, 14.594], [-14.954, 2.589, 15.186], [-14.002, 5.087, 18.442], [-15.656, 3.058, 17.727], [-13.157, 5.241, 15.623], [-11.334, 3.15, 15.841], [-9.686, 4.982, 18.908], [-11.709, 3.123, 18.442], [-9.697, 5.427, 16.056], [-8.059, 3.151, 15.846], [-5.352, 5.061, 18.443], [-7.674, 3.115, 18.446], [-6.24, 5.242, 15.637], [-2.406, 2.278, 13.295], [0.011, -0.02, 13.337], [-7.256, 2.149, 13.334], [-4.892, 0.133, 13.381], [-12.165, 2.153, 13.336], [-9.708, -0.074, 13.418], [-17.02, 2.271, 13.301], [-14.534, 0.135, 13.382], [-21.854, 2.226, 13.358], [-19.439, -0.026, 13.343], [-26.716, 2.238, 13.36], [-24.287, -0.001, 13.4], [0.019, 2.246, 11.786], [-26.704, -0.005, 11.738], [-4.866, 2.299, 11.795], [-2.436, 0.018, 11.73], [-9.714, 2.202, 11.834], [-7.319, -0.041, 11.789], [-14.559, 2.3, 11.796], [-12.107, -0.039, 11.79], [-19.445, 2.245, 11.787], [-16.99, 0.015, 11.733], [-24.287, 2.248, 11.815], [-21.868, -0.01, 11.736], [-26.714, 2.25, 10.114], [-24.285, 0.0, 10.114], [-2.428, 2.25, 10.114], [0.0, 0.0, 10.114], [-7.286, 2.25, 10.114], [-4.857, 0.0, 10.114], [-12.142, 2.25, 10.114], [-9.714, 0.0, 10.114], [-17.0, 2.25, 10.114], [-14.571, 0.0, 10.114], [-21.856, 2.25, 10.114], [-19.428, 0.0, 10.114], [-24.285, 2.25, 8.455], [-21.856, 0.0, 8.455], [0.0, 2.25, 8.455], [-26.714, 0.0, 8.455], [-4.857, 2.25, 8.455], [-2.428, 0.0, 8.455], [-9.714, 2.25, 8.455], [-7.286, 0.0, 8.455], [-14.571, 2.25, 8.455], [-12.142, 0.0, 8.455], [-19.428, 2.25, 8.455], [-17.0, 0.0, 8.455], [-21.856, 2.25, 7.025], [-19.428, 0.0, 7.025], [-26.714, 2.25, 7.025], [-24.285, 0.0, 7.025], [-2.428, 2.25, 7.025], [0.0, 0.0, 7.025], [-7.286, 2.25, 7.025], [-4.857, 0.0, 7.025], [-12.142, 2.25, 7.025], [-9.714, 0.0, 7.025], [-17.0, 2.25, 7.025], [-14.571, 0.0, 7.025]]}}, {"contact_thickness": "6 planes", "contact_strains": [0.042, -0.0345], "area_A2": 131.15, "weight": 0.5, "values": {"electron_barrier_eV": 0.308, "hole_barrier_eV": 1.237, "work_function_of_slab_underside_eV": 3.93, "vacuum_level_change_on_adding_sheet_eV": 0.683, "rigid_work_of_separation_J_per_m2": 4.712, "spacing_between_outer_planes_A": 1.272}, "largest_force_eV_per_A": 0.03, "structure_from_learned_potential": {"cell_A": [[0.0, 4.5, 0.0], [-29.142, 0.0, 0.0], [0.0, 0.0, 27.435]], "symbols": ["Sn", "Sn", "Se", "Se", "Sn", "Sn", "Se", "Se", "Sn", "Sn", "Se", "Se", "Sn", "Sn", "Se", "Se", "Sn", "Sn", "Se", "Se", "Sn", "Sn", "Se", "Se", "Sn", "Sn", "Se", "Se", "Ta", "Ta", "Ta", "Ta", "Ta", "Ta", "Ta", "Ta", "Ta", "Ta", "Ta", "Ta", "Ta", "Ta", "Ta", "Ta", "Ta", "Ta", "Ta", "Ta", "Ta", "Ta", "Ta", "Ta", "Ta", "Ta", "Ta", "Ta", "Ta", "Ta", "Ta", "Ta", "Ta", "Ta", "Ta", "Ta", "Ta", "Ta", "Ta", "Ta", "Ta", "Ta", "Ta", "Ta", "Ta", "Ta", "Ta", "Ta", "Ta", "Ta", "Ta", "Ta", "Ta", "Ta", "Ta", "Ta", "Ta", "Ta", "Ta", "Ta", "Ta", "Ta", "Ta", "Ta", "Ta", "Ta", "Ta", "Ta", "Ta", "Ta", "Ta", "Ta"], "positions_A": [[-26.472, 4.272, 16.898], [-23.939, 6.398, 19.344], [-25.829, 4.311, 19.657], [-24.26, 6.671, 16.331], [-21.873, 4.423, 16.647], [-19.813, 6.389, 19.328], [-21.92, 4.39, 19.312], [-19.506, 6.642, 16.322], [-17.309, 4.198, 16.903], [-15.782, 5.995, 20.167], [-17.976, 4.292, 19.617], [-15.435, 5.939, 17.258], [-13.216, 2.93, 17.919], [-10.793, 6.687, 19.581], [-13.767, 4.258, 20.147], [-12.131, 4.716, 16.089], [-9.716, 2.34, 16.775], [-7.442, 5.684, 18.977], [-9.383, 4.418, 20.327], [-7.26, 4.504, 16.292], [-4.816, 2.263, 16.831], [-4.247, 6.593, 19.738], [-5.562, 4.336, 20.434], [-2.292, 4.55, 16.177], [-1.638, 2.523, 18.454], [1.246, 6.041, 20.078], [-0.96, 4.51, 20.144], [0.762, 6.042, 17.152], [-2.399, 2.283, 14.993], [0.065, 0.022, 15.069], [-7.251, 2.268, 15.078], [-4.814, 0.003, 15.114], [-12.158, 2.398, 14.941], [-9.684, 0.064, 15.06], [-16.989, 2.117, 15.135], [-14.593, 0.024, 15.134], [-21.872, 2.182, 15.025], [-19.457, -0.082, 15.031], [-26.729, 2.176, 15.104], [-24.284, -0.055, 15.039], [0.004, 2.24, 13.439], [-26.708, -0.035, 13.473], [-4.835, 2.257, 13.495], [-2.41, 0.016, 13.379], [-9.701, 2.296, 13.475], [-7.263, 0.008, 13.407], [-14.587, 2.252, 13.472], [-12.155, 0.063, 13.341], [-19.418, 2.206, 13.394], [-16.994, -0.061, 13.498], [-24.298, 2.221, 13.391], [-21.864, -0.034, 13.424], [-26.714, 2.25, 11.811], [-24.285, 0.0, 11.811], [-2.428, 2.25, 11.811], [0.0, 0.0, 11.811], [-7.286, 2.25, 11.811], [-4.857, 0.0, 11.811], [-12.142, 2.25, 11.811], [-9.714, 0.0, 11.811], [-17.0, 2.25, 11.811], [-14.571, 0.0, 11.811], [-21.856, 2.25, 11.811], [-19.428, 0.0, 11.811], [-24.285, 2.25, 10.105], [-21.856, 0.0, 10.105], [0.0, 2.25, 10.105], [-26.714, 0.0, 10.105], [-4.857, 2.25, 10.105], [-2.428, 0.0, 10.105], [-9.714, 2.25, 10.105], [-7.286, 0.0, 10.105], [-14.571, 2.25, 10.105], [-12.142, 0.0, 10.105], [-19.428, 2.25, 10.105], [-17.0, 0.0, 10.105], [-21.856, 2.25, 8.442], [-19.428, 0.0, 8.442], [-26.714, 2.25, 8.442], [-24.285, 0.0, 8.442], [-2.428, 2.25, 8.442], [0.0, 0.0, 8.442], [-7.286, 2.25, 8.442], [-4.857, 0.0, 8.442], [-12.142, 2.25, 8.442], [-9.714, 0.0, 8.442], [-17.0, 2.25, 8.442], [-14.571, 0.0, 8.442], [-19.428, 2.25, 7.0], [-17.0, 0.0, 7.0], [-24.285, 2.25, 7.0], [-21.856, 0.0, 7.0], [0.0, 2.25, 7.0], [-26.714, 0.0, 7.0], [-4.857, 2.25, 7.0], [-2.428, 0.0, 7.0], [-9.714, 2.25, 7.0], [-7.286, 0.0, 7.0], [-14.571, 2.25, 7.0], [-12.142, 0.0, 7.0]]}, "structure_after_dft": {"cell_A": [[0.0, 4.5, 0.0], [-29.142, 0.0, 0.0], [0.0, 0.0, 27.435]], "symbols": ["Sn", "Sn", "Se", "Se", "Sn", "Sn", "Se", "Se", "Sn", "Sn", "Se", "Se", "Sn", "Sn", "Se", "Se", "Sn", "Sn", "Se", "Se", "Sn", "Sn", "Se", "Se", "Sn", "Sn", "Se", "Se", "Ta", "Ta", "Ta", "Ta", "Ta", "Ta", "Ta", "Ta", "Ta", "Ta", "Ta", "Ta", "Ta", "Ta", "Ta", "Ta", "Ta", "Ta", "Ta", "Ta", "Ta", "Ta", "Ta", "Ta", "Ta", "Ta", "Ta", "Ta", "Ta", "Ta", "Ta", "Ta", "Ta", "Ta", "Ta", "Ta", "Ta", "Ta", "Ta", "Ta", "Ta", "Ta", "Ta", "Ta", "Ta", "Ta", "Ta", "Ta", "Ta", "Ta", "Ta", "Ta", "Ta", "Ta", "Ta", "Ta", "Ta", "Ta", "Ta", "Ta", "Ta", "Ta", "Ta", "Ta", "Ta", "Ta", "Ta", "Ta", "Ta", "Ta", "Ta", "Ta"], "positions_A": [[-26.748, 4.51, 16.699], [-23.867, 6.695, 19.338], [-25.917, 4.875, 19.328], [-24.264, 6.746, 16.346], [-21.845, 4.497, 16.571], [-19.408, 6.634, 19.337], [-21.834, 4.862, 19.155], [-19.401, 6.739, 16.342], [-16.985, 4.509, 16.64], [-14.45, 6.168, 19.824], [-17.639, 4.58, 19.199], [-14.551, 6.748, 16.288], [-11.808, 4.802, 19.491], [-9.99, 7.05, 19.577], [-13.584, 3.911, 21.32], [-12.112, 4.489, 16.272], [-9.688, 2.256, 16.699], [-6.556, 5.153, 19.224], [-7.58, 2.903, 20.646], [-7.324, 4.497, 16.171], [-4.906, 2.266, 16.776], [-3.243, 7.157, 19.217], [-4.193, 4.911, 20.544], [-2.474, 4.505, 16.26], [-0.246, 3.292, 19.42], [1.892, 6.507, 21.038], [-0.513, 5.329, 21.147], [-0.018, 6.732, 16.232], [-2.392, 2.254, 14.99], [-0.041, -0.011, 14.987], [-7.283, 2.251, 14.972], [-4.858, 0.019, 15.034], [-12.182, 2.245, 14.994], [-9.738, 0.009, 14.981], [-17.003, 2.257, 15.009], [-14.527, -0.002, 15.011], [-21.841, 2.253, 14.973], [-19.42, -0.003, 14.994], [-26.702, 2.259, 15.046], [-24.292, 0.002, 15.023], [0.015, 2.244, 13.36], [-26.704, 0.003, 13.422], [-4.856, 2.258, 13.421], [-2.444, 0.001, 13.367], [-9.724, 2.253, 13.404], [-7.289, -0.001, 13.34], [-14.583, 2.248, 13.371], [-12.141, -0.003, 13.358], [-19.425, 2.249, 13.35], [-16.998, 0.002, 13.406], [-24.283, 2.252, 13.362], [-21.859, -0.001, 13.392], [-26.714, 2.25, 11.778], [-24.285, 0.0, 11.778], [-2.428, 2.25, 11.778], [0.0, 0.0, 11.778], [-7.286, 2.25, 11.778], [-4.857, 0.0, 11.778], [-12.142, 2.25, 11.778], [-9.714, 0.0, 11.778], [-17.0, 2.25, 11.778], [-14.571, 0.0, 11.778], [-21.856, 2.25, 11.778], [-19.428, 0.0, 11.778], [-24.285, 2.25, 10.074], [-21.856, 0.0, 10.074], [0.0, 2.25, 10.074], [-26.714, 0.0, 10.074], [-4.857, 2.25, 10.074], [-2.428, 0.0, 10.074], [-9.714, 2.25, 10.074], [-7.286, 0.0, 10.074], [-14.571, 2.25, 10.074], [-12.142, 0.0, 10.074], [-19.428, 2.25, 10.074], [-17.0, 0.0, 10.074], [-21.856, 2.25, 8.439], [-19.428, 0.0, 8.439], [-26.714, 2.25, 8.439], [-24.285, 0.0, 8.439], [-2.428, 2.25, 8.439], [0.0, 0.0, 8.439], [-7.286, 2.25, 8.439], [-4.857, 0.0, 8.439], [-12.142, 2.25, 8.439], [-9.714, 0.0, 8.439], [-17.0, 2.25, 8.439], [-14.571, 0.0, 8.439], [-19.428, 2.25, 6.994], [-17.0, 0.0, 6.994], [-24.285, 2.25, 6.994], [-21.856, 0.0, 6.994], [0.0, 2.25, 6.994], [-26.714, 0.0, 6.994], [-4.857, 2.25, 6.994], [-2.428, 0.0, 6.994], [-9.714, 2.25, 6.994], [-7.286, 0.0, 6.994], [-14.571, 2.25, 6.994], [-12.142, 0.0, 6.994]]}}], "notes_on_the_results": {"notes": ["the sheet's plane that is lowest when free lies over 0.5 Å higher in one cell than in the other, so they are bound in unlike ways, and their mean is neither one's", "in the first cell, the atoms of the sheet's lowest plane lie from 1.23 to 2.70 Å over the contact's top plane, and the barriers are means over places that differ by up to 0.33 eV", "in the second cell, the atoms of the sheet's second plane, which is its lowest when free, lie from 1.57 to 4.49 Å over the contact's top plane, and the barriers are means over places that differ by up to 0.31 eV", "a bond in the sheet has changed by over 10%, so the barriers only say where the free sheet's edges would lie"]}, "run_times": ["starting structure from the learned potential PET-MAD, 2 runs (88 to 100 atoms): 95 to 102 s each on 16 vCPUs (AMD EPYC).", "r²SCAN+rVV10 relaxation in our DFT code, 2 runs (88 atoms): 3,166 to 5,794 s each on 16 vCPUs (AMD EPYC, Intel Xeon).", "r²SCAN+rVV10 single point in our DFT code, 2 runs (88 to 100 atoms): 191 to 195 s each on 60 vCPUs (AMD EPYC).", "r²SCAN+rVV10 single points on the whole and its two parts in our DFT code (88 atoms): 853 s on 16 vCPUs (Intel Xeon).", "r²SCAN+rVV10 relaxation in our DFT code, 3 runs (100 atoms): 3,420 to 5,292 s each on 60 vCPUs (AMD EPYC, Intel Xeon).", "r²SCAN+rVV10 single points on the whole and its two parts in our DFT code (100 atoms): 620 s on 60 vCPUs (Intel Xeon)."]}